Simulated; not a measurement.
{"formula": "Sc11Nb3O24", "space_group": "P1", "property": "point defect", "of": {"defect": "Nb on Sc's site", "site": ["Sc", "1a", 0.5118, 0.5088, 0.4986]}, "method": {"name": "DD-RSH-CAM supercell at one k-point, with the atoms held where r²SCAN left them after a search in PBEsol, and corrected for its size", "program": "VASP 6.6.1, with our DFT code for the band gap and the permittivities, and pydefect 0.10.1 for the correction"}, "notes": ["The exact exchange is cut off at 8.5 Å, the radius of a sphere of the supercell's volume, but the nearest images lie only 9.3 Å apart. A bond's or an ion's electrons spread over an Å or two, so they partly exchange with their own copies, which lowers the valence band, and can put a level in DD-RSH-CAM too high in the gap by perhaps 0.2 eV.", "The remaining notes are on the crystal's structure and ground state.", "In a wide-gap oxide of Ti, V, Nb, Ta, Mo or W, the gap in r²SCAN is typically 0 to 15% below the measured edge of absorption, by our tests."], "caution": "Some of these results are doubtful; see the notes after them.", "values": {"stable_charges": null, "transition_levels": null}, "structure": {"cell": {"a": 6.071, "b": 6.115, "c": 23.563, "alpha": 92.93, "beta": 92.93, "gamma": 99.26}, "sites": [["Sc", "1a", 0, 0, 0], ["Sc", "1a", 0.0055, 0.8263, 0.1546], ["Sc", "1a", 0.0232, 0.6618, 0.3032], ["Sc", "1a", 0.0427, 0.3941, 0.5692], ["Sc", "1a", 0.0479, 0.1536, 0.8674], ["Sc", "1a", 0.2276, 0.7498, 0.687], ["Sc", "1a", 0.234, 0.5146, 0.9823], ["Sc", "1a", 0.2733, 0.8998, 0.5533], ["Sc", "1a", 0.2733, 0.4138, 0.1175], ["Sc", "1a", 0.3013, 0.6387, 0.8267], ["Sc", "1a", 0.477, 0.0064, 0.9364], ["Sc", "1a", 0.4869, 0.7766, 0.2312], ["Sc", "1a", 0.5118, 0.5088, 0.4986], ["Sc", "1a", 0.5145, 0.1569, 0.8043], ["Sc", "1a", 0.5517, 0.6571, 0.3664], ["Sc", "1a", 0.7315, 0.2608, 0.1857], ["Sc", "1a", 0.7381, 0.0229, 0.4815], ["Sc", "1a", 0.7719, 0.4114, 0.0548], ["Sc", "1a", 0.8048, 0.1451, 0.326], ["Sc", "1a", 0.8108, 0.91, 0.6149], ["Sc", "1a", 0.9805, 0.5099, 0.4354], ["Sc", "1a", 0.9827, 0.2716, 0.7312], ["Nb", "1a", 0.2561, 0.2452, 0.2491], ["Nb", "1a", 0.2724, 0.0849, 0.404], ["Nb", "1a", 0.5113, 0.3189, 0.6517], ["Nb", "1a", 0.5437, 0.8928, 0.0755], ["Nb", "1a", 0.7535, 0.7491, 0.7492], ["Nb", "1a", 0.7675, 0.5817, 0.9041], ["O", "1a", 0.0245, 0.6197, 0.7584], ["O", "1a", 0.0499, 0.5076, 0.8791], ["O", "1a", 0.0536, 0.7042, 0.608], ["O", "1a", 0.0845, 0.3039, 0.0453], ["O", "1a", 0.1282, 0.1694, 0.172], ["O", "1a", 0.1532, 0.1177, 0.3217], ["O", "1a", 0.1628, 0.7614, 0.3865], ["O", "1a", 0.1593, 0.8335, 0.2342], ["O", "1a", 0.1938, 0.6028, 0.5061], ["O", "1a", 0.2252, 0.2024, 0.946], ["O", "1a", 0.2327, 0.407, 0.6796], ["O", "1a", 0.2357, 0.3003, 0.7982], ["O", "1a", 0.2945, 0.865, 0.0103], ["O", "1a", 0.2966, 0.9541, 0.8564], ["O", "1a", 0.3054, 0.7625, 0.1238], ["O", "1a", 0.3386, 0.536, 0.2941], ["O", "1a", 0.3734, 0.4078, 0.4135], ["O", "1a", 0.388, 0.0683, 0.4811], ["O", "1a", 0.4028, 0.0089, 0.6422], ["O", "1a", 0.4027, 0.3687, 0.5769], ["O", "1a", 0.4438, 0.8414, 0.7572], ["O", "1a", 0.4663, 0.6496, 0.9218], ["O", "1a", 0.4731, 0.4564, 0.1962], ["O", "1a", 0.4883, 0.555, 0.0481], ["O", "1a", 0.5304, 0.1952, 0.1043], ["O", "1a", 0.5327, 0.1291, 0.2585], ["O", "1a", 0.5559, 0.0115, 0.3788], ["O", "1a", 0.5919, 0.8156, 0.5481], ["O", "1a", 0.6299, 0.6677, 0.6707], ["O", "1a", 0.6456, 0.3273, 0.7331], ["O", "1a", 0.6525, 0.6142, 0.822], ["O", "1a", 0.6539, 0.2591, 0.8876], ["O", "1a", 0.6823, 0.0989, 0.0081], ["O", "1a", 0.6976, 0.9175, 0.1693], ["O", "1a", 0.7291, 0.71, 0.446], ["O", "1a", 0.7413, 0.8057, 0.296], ["O", "1a", 0.791, 0.3635, 0.505], ["O", "1a", 0.8019, 0.4606, 0.3561], ["O", "1a", 0.8102, 0.2613, 0.632], ["O", "1a", 0.8316, 0.0376, 0.7946], ["O", "1a", 0.852, 0.8461, 0.0719], ["O", "1a", 0.8632, 0.9067, 0.9145], ["O", "1a", 0.8897, 0.568, 0.9808], ["O", "1a", 0.9134, 0.488, 0.1365], ["O", "1a", 0.9455, 0.3479, 0.2563], ["O", "1a", 0.9725, 0.1528, 0.421], ["O", "1a", 0.9734, 0.9499, 0.6994], ["O", "1a", 0.998, 0.0534, 0.5482]], "relaxed_in": "r²SCAN", "starting_structure": "a calculated one from the Materials Project"}, "ground_state": {"method": "r²SCAN", "program": "our DFT code", "energy_above_hull_meV_per_atom": 12, "magnetic_order": "none"}, "notes_on_the_results": {"notes": ["Charges from +2 to 0 were calculated, in a supercell of 228 atoms whose images lie 9.3 Å apart. There, at one mean-value k-point, away from Γ, VASP relaxed twelve defect structures with PBEsol, and then, with r²SCAN, the best at each charge that the defect held. A relaxation stops, often at its first step in the second functional, once it is predicted to gain under 4 meV more in the first or 8 meV in the second, and that gain is counted. One that runs out of steps may have up to 50 meV left. The size correction (after Kumagai and Oba) uses a static permittivity of 24 to 32 by axis. Of three sites it is on the one that is lowest at a charge of +2, by 0.26 and 0.61 eV in PBEsol. Its other charges were started only there, and on another site its levels may differ. Of the 22 sites that Sc has, only three were calculated.", "VASP then ran DD-RSH-CAM on two of the defect's structures and on the perfect cell, with the atoms held. Those are the states that were stable in r²SCAN or might become so, with any other spin that lay lowest in PBEsol but that neither of the two could hold, and the hybrid hasn't tested any other charge. The valence-band top is the perfect cell's highest level, moved by r²SCAN's step from its k-point to the true top, and the gap of 5.5 eV is DD-RSH-CAM's by our DFT code. DD-RSH-CAM's share of exact exchange falls from 100% at short range to 21% at long range, which is the inverse of the crystal's electronic permittivity, and is half way between at 0.3 Å. Where a band edge is made of d levels whose shell isn't full, DD-RSH-CAM's gap can be far too wide: by 1 to 3 eV in the monoxides from MnO to NiO (Liu et al., 2020, J. Phys.: Condens. Matter 32, 015502). In our tests it is 0.7 eV too wide in TiO₂, whose shell is empty, and in LiCoO₂, whose cobalt has no moment, it is 6.5 eV where HSE06 gives 4.2.", "Its levels in DD-RSH-CAM aren't settled, since the exact exchange reaches too far for a supercell of this shape.", "Counting from the valence-band top, the study from r²SCAN's energies, in HSE06's gap of 4.5 eV, has (+2/+1) at 3.80 eV; (+1/0) not settled. That puts (+2/+1) 0.72 eV below HSE06's conduction-band bottom. That study's energy at a charge of +1 isn't plain r²SCAN's, whose self-interaction tends to spread a carrier. The trapped electron's energy is taken from its orbital, as calculated in the same structure without that carrier. Not all of that study's levels are settled.", "These further numbers aren't settled. By DD-RSH-CAM's own states, at +2 and +1, (+2/+1) lies 1.15 eV below the conduction-band bottom.", "Another form of this crystal is 4 meV per atom lower, so this one may be unstable to a distortion that this supercell can't hold."], "on_the_method": {"known_error": "This sort of defect wasn't checked systematically, but donors' levels deeper than 0.1 eV were 0.4 eV from measured ones on average, and anion vacancies' 0.2 eV."}}, "run_times": {"this_property": ["Our DFT code, r²SCAN DFPT permittivity and Born charges with their ground state (76 atoms, 16 k-points, further k-points of its own for the field's response): 2.3 min on 16 vCPUs (Intel Xeon).", "Our DFT code, RPA@r²SCAN dielectric matrix at one q-point with its ground state (76 atoms, 2 k-points, 3,590 empty bands, 100 eV screening cutoff): 17 min on 16 vCPUs (Intel Xeon).", "Our DFT code, DD-RSH-CAM single point (76 atoms, 9 k-points): 8.7 min on 32 vCPUs (Intel Xeon).", "Our DFT code, DD-RSH-CAM's screened stand-in single point with band energies (76 atoms, 9 k-points, bands at 4 k-points): 20 min on 32 vCPUs (Intel Xeon).", "Our DFT code, r²SCAN single point (76 atoms, 16 k-points): 23 s on 16 vCPUs (AMD EPYC).", "Our DFT code, HSE06 single point with band energies (76 atoms, 9 k-points, bands at 4 k-points): 12 min on 32 vCPUs (AMD EPYC).", "Our DFT code, r²SCAN single point with band energies (76 atoms, 30 k-points, bands at 4 k-points): 50 s on 16 vCPUs (AMD EPYC).", "Our DFT code, r²SCAN DFPT Γ-point phonons, permittivity and Born charges with their ground state (76 atoms, 16 k-points, further k-points of its own for the field's response): 90 min on 16 vCPUs (AMD EPYC).", "pydefect, finite-size charge corrections, 17 runs: 3 to 9 s each on 4 vCPUs, summing to 75 s.", "Its runs, timed or not, include those on the perfect crystal, and the semilocal search for the defect's structures."]}}